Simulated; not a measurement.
{"formula": "Yb(IO3)3", "space_group": "P2_1/c", "property": "relaxed structure and formation energy", "method": {"name": "r²SCAN", "program": "dft", "known_error": "On layered and molecular crystals in our tests, it missed measured formation enthalpies by 0.09 eV per atom on average, and without dispersion forces made volumes 4% too large. Its competing phases and elements may have used any of our builds. Put on one zero, their energies agreed within 0.13 meV per atom in nine of ten, but about one magnetic run in fifty ended in another state."}, "notes": ["The values with spin–orbit coupling rest on a further run, with no atom moved and the spins started along c. All the others leave it out.", "The hull is built from a list of measured and predicted phases of these elements, in the same method. Most of those were relaxed by a learned potential and then loosely by DFT, which in a few left the potential's cell as it was.", "A label such as I1 counts that element's sites, in the structure's order.", "The formation energy is relative to fcc Yb, solid I₂ and O₂ molecules.", "Our list of phases has no other structure of this formula, so none was compared.", "r²SCAN binds trivalent Yb too weakly, by about 0.6 eV for each Yb atom beyond its usual error, and divalent YbCl₂ by 0.4, in our tests against measurement. It also puts Yb's filled 4f levels too high, which narrows the gap of a compound of divalent Yb or closes it.", "Beside the open 4f shell of trivalent Ce, Eu or Yb, the gap in r²SCAN usually opens at the 4f levels, and was 4 to 8 times too narrow in our tests on five oxides.", "With spin–orbit coupling a gap in r²SCAN is usually too narrow, so it needn't be nearer the real one than the gap without.", "r²SCAN can choose the wrong magnetic order, or give one to a crystal that really has none."], "caution": "Some of these results are doubtful; see the notes after them.", "values": {"formation_energy_eV_per_atom": -0.957, "energy_above_hull_meV_per_atom": 0, "cohesive_energy_eV_per_atom": 3.37, "band_gap_eV": 0.9, "gap_is_direct": true, "least_direct_gap_eV": 0.9, "density_g_per_cm3": 5.81, "volume_Å3_per_atom": 15.34, "magnetic_order": "antiferromagnetic", "kind_of_order_is_decided_in_this_method": false, "net_moment_μB_per_formula_unit": 0.0, "formation_energy_with_spin_orbit_eV_per_atom": -0.951, "band_gap_with_spin_orbit_eV": 0.8, "dimensions_of_bonding": 2, "is_polar": false, "nearest_neighbours_Å": {"I–O": 1.79, "Yb–O": 2.21}, "neighbours": {"Yb": "7 O at 2.21 to 2.34 Å", "I1, I2 and I3": "3 O at 1.79 to 1.83 Å [IO₃ trigonal pyramid]", "O1, O2, O3, O4, O6, O8 and O9": "1 I at 1.79 to 1.83 Å and 1 Yb at 2.21 to 2.34 Å", "O5 and O7": "1 I at 1.81 to 1.83 Å"}, "lowest_mixture_of_other_formulas": [{"formula": "I2O5", "space_group": "P2_1/c", "share_of_atoms": 0.754, "formation_energy_eV_per_atom": -0.221, "structure_is_from": "the Materials Project"}, {"formula": "Yb6IO12", "space_group": "R-3", "share_of_atoms": 0.244, "formation_energy_eV_per_atom": -2.87, "structure_is_by_analogy": true}, {"formula": "I2", "share_of_atoms": 0.003}], "energy_above_that_mixture_meV_per_atom": -91}, "measured": ["Measured on Yb(IO3)3 (phase not stated): density 6.03 g/cm³ (calculated X-ray density).", "Measured on Yb(IO3)3 (phase not stated): formation enthalpy -1347 kJ/mol, or -1.074 eV/atom (298.15 K).", "Measured on Yb(IO3)3 (phase not stated): formation enthalpy -322 kcal/mol (298.15 K)."], "structure": {"cell": {"a": 8.692, "b": 6.16, "c": 16.409, "beta": 114.77}, "sites": [["Yb", "4e", 0.1509, 0.2337, 0.1103], ["I", "4e", 0.0729, 0.2088, 0.3573], ["I", "4e", 0.3487, 0.6534, 0.5175], ["I", "4e", 0.414, 0.5862, 0.801], ["O", "4e", 0.0671, 0.0247, 0.6866], ["O", "4e", 0.1206, 0.1587, 0.4731], ["O", "4e", 0.0928, 0.5836, 0.6705], ["O", "4e", 0.1204, 0.6724, 0.4753], ["O", "4e", 0.3396, 0.5743, 0.8888], ["O", "4e", 0.3465, 0.1857, 0.258], ["O", "4e", 0.346, 0.0498, 0.9354], ["O", "4e", 0.3643, 0.0123, 0.6359], ["O", "4e", 0.3683, 0.0255, 0.1102]], "relaxed_in": "r²SCAN", "before_relaxation": {"source": "a calculated one from the Materials Project", "space_group": "P2_1/c", "cell": {"a": 8.918, "b": 6.118, "c": 16.483, "beta": 115.15}, "sites": [["Yb", "4e", 0.1452, 0.2269, 0.1064], ["I", "4e", 0.0604, 0.1922, 0.3506], ["I", "4e", 0.3603, 0.6419, 0.5235], ["I", "4e", 0.4174, 0.5943, 0.804], ["O", "4e", 0.0659, 0.05, 0.7004], ["O", "4e", 0.0978, 0.1291, 0.4657], ["O", "4e", 0.1083, 0.6055, 0.6754], ["O", "4e", 0.1329, 0.6284, 0.4778], ["O", "4e", 0.3396, 0.5954, 0.8911], ["O", "4e", 0.3452, 0.1823, 0.262], ["O", "4e", 0.36, 0.0791, 0.9437], ["O", "4e", 0.3663, 0.0045, 0.6298], ["O", "4e", 0.3922, 0.0304, 0.1206]]}}, "notes_on_the_results": {"notes": ["DFT reaches this structure both by itself and after a learned potential has taken the relaxation's first steps. No distortion of lower symmetry was looked for, except any that an order of spins or orbitals brings, so the crystal may be unstable against one.", "The lowest orders that were compared lie within 1 meV per magnetic atom of each other, so in this method the crystal would order only below about 10 K, if at all, unless other pairs of spins couple more strongly.", "Through its 7 O, Yb shares corners with 7 I. Through its 3 O, I1 shares corners with 3 Yb. Through their 3 O, I2 and I3 each share corners with 2 Yb.", "The strongest bonds, judged by their lengths, form layers, and the shortest contact between those is I–O at 2.52 Å.", "The relaxed crystal is itself among the listed phases, one from the Materials Project, and the Materials Project or the COD lists a sample in its space group.", "The magnetic order is undecided, since the lowest states are too close to rank with confidence.", "The gap depends on the order: in r²SCAN and on the same k-points, another state, with a net moment of 0.5 μB per formula unit, has a gap that is 0.05 eV narrower.", "The band gap is direct, at Γ. The conduction bands are as low at the zone-boundary point k = (0, 0, 0.5), to within 0.01 eV. Here k is in the reciprocal axes of the conventional cell.", "Its band edges weren't searched for again with spin–orbit coupling, so its gap with that may be too wide."]}, "run_times": {"relaxation_and_ground_state": ["The learned potential PET-MAD, first guess at the structure, which DFT may not use (52 atoms): 17 s on 4 vCPUs (AMD EPYC).", "r²SCAN single point, 19 runs: from 15 s (52 atoms, 18 k-points, spin-polarised, light settings) to 2.1 min (52 atoms, 64 k-points, spin-polarised) on 16 vCPUs, summing to 17 min.", "r²SCAN relaxation, 6 runs (52 atoms, spin-polarised): from 29 s (12 k-points, 7 steps) to 7.1 min (48 k-points, 2 steps) on 16 vCPUs, summing to 16 min.", "r²SCAN single point with band energies, 3 runs (52 atoms, spin-polarised): from 95 s (18 k-points, bands at 13 k-points) to 3.4 min (48 k-points, bands at 21 k-points) on 16 vCPUs, summing to 7.2 min.", "r²SCAN+SOC single point with band energies (52 atoms, 18 k-points, bands at 13 k-points): 5.1 min on 16 vCPUs (Intel Xeon).", "Together these used 12 vCPU-hours."]}}